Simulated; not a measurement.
{"property": "hyperfine couplings of a paramagnetic defect, as ESR and ENDOR would see them", "host": "β-Ga₂O₃", "formula": "Ga2O3", "defect": "Li on a site of Ga next to an interstitial H", "symbol": "Li_Ga–H_i", "charge": 0, "spin_S": "1/2", "lies_on": "site 1 of Ga's 2 kinds (4 O at a mean 1.84 Å in the crystal)", "method": "Every coupling is calculated by DFT, and not measured, in the plane-wave PAW program VASP 6.6.1 (a patched build), with the tensors as in Szász, Hornos, Marsman and Gali (Phys. Rev. B 88, 075202). Each is under its method's name: the screened hybrid HSE06; DD-PBE0, an unscreened hybrid with a share of 1/ε∞ = 0.265 of exact exchange (with ε∞ from r²SCAN in our DFT code); the meta-GGA r²SCAN; or the GGA PBEsol. With less exact exchange a trapped carrier tends to spread further. The cell has 170 sites, on r²SCAN's lattice from our DFT code, with the Γ point alone, a cutoff of 435 eV and the PAW files Ga_d_GW, H, Li_sv_GW and O. The starting structure and the spin came from an earlier search over sites, shapes and spins, in r²SCAN and HSE06 in our DFT code. HSE06 relaxed it at that spin, aiming at forces under 0.05 eV/Å. Each method was then made self-consistent at that one structure and spin, from HSE06's orbitals. The contact term includes VASP's perturbative term for the core's polarisation at O, which VASP finds with a GGA's potential in every method. It leaves out the frozen core's polarisation at Ga. The calculation is scalar-relativistic, with no spin–orbit coupling, and so has no g shift and no orbital term. It has no vibrations either. Nuclear spins, moments and abundances are from EasySpin's table, after Stone (IAEA INDC(NDS)-0658 and 0650).", "lab_check": "For nuclei other than transition-metal guests' own, the method passed its check against 73 measured couplings of 45 centres: HSE06's median error in a coupling's size was 7%, with 65 within 30%. DD-PBE0's was 7%, r²SCAN's 10% and PBEsol's 19%. HSE06's median error in 16 measured quadrupole couplings' sizes was 8%, and 58 of 71 centres had the point group of their source's model. Signs weren't checked, and many of the measured values were read from abstracts or from others' tables. Another 8 measured centres have no finished calculation.", "known_error": "In tests in HSE06 on a few centres, the largest coupling of the atom with the most spin changed by up to 7% in a cell twice as large (5 centres, in SiC, AlN, Si₃N₄ and HfO₂), by up to 3% with a higher cutoff and finer grids (9 centres), and by under 1% when relaxed further (10). In the first two of those tests, weaker couplings changed by up to 11% and 6%. All of those were at the Γ point. For five more centres in smaller cells of InGaZnO₄, In₂O₃ and ZnO, three of them at a mean-value point, the higher cutoff and finer grids changed none by over 4%. In narrower gaps the spin reaches further, and the errors are larger: for Se⁺ in Si, in PBEsol, 512 sites on a mesh changed the nearest Si's coupling by about 20%, and a weaker one by over a factor of two. Each PAW file was tested on a few small radicals or free ions, against all-electron X2C in PySCF in the same functional, with the coupling's operator by our own code. Each isotope below has VASP's error in a for the worst test with s-like spin, and for the worst with pure p or d spin, whose a comes from polarisation alone, where there was such a test. Those errors are percentages of the all-electron HSE06 value, and a positive one lies on the side away from zero. With p or d spin, much of r²SCAN's and PBEsol's difference from HSE06 in a is this error in the core's treatment, so b and the atoms' spins compare the functionals more fairly. The field gradients weren't tested in that way. Quadrupole couplings of B, Zn, Ga, Ge and In may be somewhat off. Searching 61 defects again, with three times the random moves, found a lower state at 7 of their 183 stable charges (4%).", "definitions": "Couplings are for H = S·A·I, with the state's whole spin S, and include the sign of the isotope's magnetic moment. The isotropic part a is the contact term. The axial part b is half of the dipolar principal value of largest size, so an axial tensor has a + 2b along its axis and a − b across it. At g = 2, 28.0 MHz splits a line by 1 mT. Vzz is the electric field gradient's principal value of largest size, and η is |Vxx − Vyy|/|Vzz|. In the methods other than HSE06, b and Vzz are from the principal values whose axes lie nearest to HSE06's. An atom's spin is the net spin, in electrons, of all the space that is nearer to it than to any other atom, so a vacancy's is shared among its neighbours. The parts by angular momentum are those within its PAW sphere, which misses much of a diffuse orbital and can take in some of a neighbour's. Places are in Å from the defect's middle. They and the axes are in the Cartesian frame of the primitive cell below. A small v is a vacancy.", "notes": ["The quadrupole coupling of Li may be somewhat too large. "], "structure_in_HSE06": {"in_words": "One Li lies on a 4-fold site of Ga, with 4 O at 1.79 to 2.01 Å and 1 H at 2.14 Å. One H lies between the sites, with 1 O at 0.97 Å. Those two atoms are 2.14 Å apart.", "atoms_as_element_x_y_z_spin": ["Li -0.71 0.04 -0.80 0.00", "H 0.71 -0.04 0.80 0.00", "O -0.20 -0.04 1.14 0.00", "O -1.71 1.52 -0.93 0.00", "O 0.76 -0.04 -1.98 0.00", "O -1.66 -1.59 -1.02 0.82", "O 2.22 1.46 -0.02 0.00", "O 2.23 -1.53 -0.03 0.00", "Ga -0.53 -1.58 2.38 0.00", "Ga -0.54 1.53 2.35 0.00", "Ga 2.75 -1.56 1.73 0.00"]}, "spin_on_all_atoms_by_element": {"HSE06": {"Ga": -0.02, "H": 0.0, "Li": 0.0, "O": 1.02}, "DD-PBE0": {"Ga": -0.02, "H": 0.0, "Li": 0.0, "O": 1.02}, "r²SCAN": {"Ga": -0.02, "H": 0.0, "Li": 0.0, "O": 1.03}, "PBEsol": {"Ga": -0.02, "H": 0.0, "Li": 0.0, "O": 1.02}}, "isotopes": {"⁷Li": {"I": "3/2", "γ/2π_MHz/T": 16.548, "Q_barn": -0.04, "natural_abundance_percent": 92.41, "tests_on_radicals": {"with s-like spin": {"all_electron_a_in_HSE06_MHz": 385, "VASP's_error_percent": {"HSE06": -5, "r²SCAN": -7, "PBEsol": -4}}}}, "¹H": {"I": "1/2", "γ/2π_MHz/T": 42.577, "natural_abundance_percent": 99.9885, "tests_on_radicals": {"with s-like spin": {"all_electron_a_in_HSE06_MHz": 1440, "VASP's_error_percent": {"HSE06": 0, "r²SCAN": 1, "PBEsol": 0}}}}, "¹⁷O": {"I": "5/2", "γ/2π_MHz/T": -5.774, "Q_barn": -0.0256, "natural_abundance_percent": 0.038, "tests_on_radicals": {"with s-like spin": {"all_electron_a_in_HSE06_MHz": -275, "VASP's_error_percent": {"HSE06": 3, "r²SCAN": 15, "PBEsol": 6}}, "with pure p spin": {"all_electron_a_in_HSE06_MHz": -58.8, "VASP's_error_percent": {"HSE06": 5, "r²SCAN": 69, "PBEsol": 19}}, "VASP's_error_in_b_in_HSE06_percent": 2}}, "⁶⁹Ga": {"I": "3/2", "γ/2π_MHz/T": 10.248, "Q_barn": 0.171, "natural_abundance_percent": 60.108, "tests_on_radicals": {"with s-like spin": {"all_electron_a_in_HSE06_MHz": 1783, "VASP's_error_percent": {"HSE06": -1, "r²SCAN": -3, "PBEsol": 0}}, "with pure p spin": {"all_electron_a_in_HSE06_MHz": -310, "VASP's_error_percent": {"HSE06": 22, "r²SCAN": 31, "PBEsol": 5}}, "VASP's_error_in_b_in_HSE06_percent": -2}}}, "about_the_shells": "No symmetry was imposed on the runs. The approximate point group has those of the crystal's operations that keep the nearby atoms within 0.07 Å (0.2 Å in a flexible network, if its bonds match), and the main spins and their couplings within 15%, in HSE06 or on a mesh if one was run. Spins and tensors are averaged over it, since the supercell and its k-point often have less symmetry than the defect. Where they split like nuclei by more than that, the group found is too low. A shell is the nuclei of one element that lie about as far from the defect's middle and whose principal values match within about 5% of the largest, by symmetry or by chance. Its values are their mean, and its place, neighbours and axis are those of one of them. Only the defect's own atoms, those with the most spin and the most strongly coupled are given, and none that lies nearly as close to the defect's image in the next cell. The values are for one frozen structure, whose spin can be gathered on fewer atoms than ESR finds. A real centre that hops or tunnels between like distortions shows their average, and one on another of the host's sites may differ.", "approximate_point_group": "C1", "shells": [{"nucleus": "⁷Li", "count": 1, "role": "the defect's own", "place_Å": "-0.71 0.04 -0.80", "from_the_nearest_atom_with_the_most_spin_Å": 1.9, "neighbours": "4 O at 1.79 to 2.01 Å", "spin_on_each_atom": {"HSE06": -0.003, "DD-PBE0": -0.003, "r²SCAN": -0.004, "PBEsol": -0.002}, "spin_in_its_sphere_in_HSE06": {"p": -0.001}, "isotropic_a_MHz": {"HSE06": -3.36, "DD-PBE0": -3.42, "PBEsol": -2.52}, "axial_b_MHz": {"HSE06": 2.99, "DD-PBE0": 3.03, "r²SCAN": 2.68, "PBEsol": 2.07}, "principal_values_in_HSE06_MHz": [-6.79, -5.91, 2.63], "axis_of_b_in_HSE06": "0.50 0.86 0.12", "quadrupole_coupling_eQVzz/h_MHz": {"HSE06": 0.21, "DD-PBE0": 0.21, "r²SCAN": 0.2, "PBEsol": 0.17}, "η_in_HSE06": 1.0}, {"nucleus": "¹H", "count": 1, "role": "the defect's own", "place_Å": "0.71 -0.04 0.80", "from_the_nearest_atom_with_the_most_spin_Å": 3.36, "neighbours": "1 O at 0.97 Å", "spin_on_each_atom": {"HSE06": 0.0, "DD-PBE0": 0.0, "r²SCAN": 0.0, "PBEsol": 0.0}, "isotropic_a_MHz": {"HSE06": -0.29, "DD-PBE0": -0.28, "r²SCAN": -0.41, "PBEsol": -0.51}, "axial_b_MHz": {"HSE06": 1.7, "DD-PBE0": 1.72, "r²SCAN": 1.56, "PBEsol": 1.29}, "principal_values_in_HSE06_MHz": [3.11, -2.37, -1.61], "axis_of_b_in_HSE06": "0.74 0.45 0.51"}, {"nucleus": "¹⁷O", "count": 1, "role": "the one with the most spin in HSE06", "place_Å": "-1.66 -1.59 -1.02", "neighbours": "2 Ga at 1.89 to 2.00 Å and 1 Li at 1.90 Å", "spin_on_each_atom": {"HSE06": 0.822, "DD-PBE0": 0.832, "r²SCAN": 0.74, "PBEsol": 0.583}, "spin_in_its_sphere_in_HSE06": {"s": 0.013, "p": 0.666}, "isotropic_a_MHz": {"HSE06": -60.0, "DD-PBE0": -61.1, "r²SCAN": -101, "PBEsol": -29.8}, "core's_part_of_a_in_HSE06_MHz": 107, "axial_b_MHz": {"HSE06": -126, "DD-PBE0": -127, "r²SCAN": -115, "PBEsol": -88.2}, "principal_values_in_HSE06_MHz": [-311, 67.0, 64.2], "axis_of_b_in_HSE06": "-0.23 0.04 0.97", "quadrupole_coupling_eQVzz/h_MHz": {"HSE06": -12.5, "DD-PBE0": -12.7, "r²SCAN": -10.7, "PBEsol": -6.94}, "η_in_HSE06": 0.55}, {"nucleus": "⁶⁹Ga", "count": 1, "place_Å": "-0.60 -3.10 -0.60", "from_the_nearest_atom_with_the_most_spin_Å": 1.89, "neighbours": "4 O at 1.82 to 1.89 Å", "spin_on_each_atom": {"HSE06": -0.006, "DD-PBE0": -0.006, "r²SCAN": -0.006, "PBEsol": -0.004}, "spin_in_its_sphere_in_HSE06": {"s": -0.005, "p": -0.01, "d": 0.005}, "isotropic_a_MHz": {"HSE06": -78.9, "DD-PBE0": -78.6, "r²SCAN": -79.8, "PBEsol": -66.5}, "axial_b_MHz": {"HSE06": 1.33, "DD-PBE0": 1.35, "r²SCAN": 1.44, "PBEsol": 1.38}, "principal_values_in_HSE06_MHz": [-81.3, -79.1, -76.2], "quadrupole_coupling_eQVzz/h_MHz": {"HSE06": -23.1, "DD-PBE0": -23.3, "r²SCAN": -21.3, "PBEsol": -19.3}, "η_in_HSE06": 0.98}, {"nucleus": "¹⁷O", "count": 1, "place_Å": "-1.11 -1.56 -3.45", "from_the_nearest_atom_with_the_most_spin_Å": 2.5, "neighbours": "3 Ga at 1.85 to 2.00 Å", "spin_on_each_atom": {"HSE06": 0.135, "DD-PBE0": 0.128, "r²SCAN": 0.17, "PBEsol": 0.186}, "spin_in_its_sphere_in_HSE06": {"s": 0.005, "p": 0.12}, "isotropic_a_MHz": {"HSE06": -33.8, "DD-PBE0": -34.0, "r²SCAN": -40.5, "PBEsol": -23.7}, "core's_part_of_a_in_HSE06_MHz": 20.1, "axial_b_MHz": {"HSE06": -23.7, "DD-PBE0": -22.7, "r²SCAN": -29.0, "PBEsol": -30.0}, "principal_values_in_HSE06_MHz": [-81.3, -10.1, -10.0], "axis_of_b_in_HSE06": "-0.24 -0.02 0.97", "quadrupole_coupling_eQVzz/h_MHz": {"HSE06": 3.31, "DD-PBE0": 3.43, "r²SCAN": 2.55, "PBEsol": 2.5}, "η_in_HSE06": 0.09}, {"nucleus": "⁶⁹Ga", "count": 1, "place_Å": "-3.65 -1.55 -1.25", "from_the_nearest_atom_with_the_most_spin_Å": 2.0, "neighbours": "6 O at 1.92 to 2.08 Å", "spin_on_each_atom": {"HSE06": -0.006, "DD-PBE0": -0.006, "r²SCAN": -0.007, "PBEsol": -0.005}, "spin_in_its_sphere_in_HSE06": {"s": -0.003, "p": -0.006}, "isotropic_a_MHz": {"HSE06": -56.8, "DD-PBE0": -56.4, "r²SCAN": -58.6, "PBEsol": -55.3}, "axial_b_MHz": {"HSE06": -0.38, "DD-PBE0": -0.39, "r²SCAN": -0.51, "PBEsol": -0.4}, "principal_values_in_HSE06_MHz": [-57.6, -56.8, -56.1], "quadrupole_coupling_eQVzz/h_MHz": {"HSE06": 9.51, "DD-PBE0": 9.55, "r²SCAN": 9.22, "PBEsol": 9.83}, "η_in_HSE06": 0.93}, {"nucleus": "⁶⁹Ga", "count": 1, "place_Å": "-2.06 -3.08 -3.91", "from_the_nearest_atom_with_the_most_spin_Å": 3.28, "neighbours": "4 O at 1.83 to 1.86 Å", "spin_on_each_atom": {"HSE06": -0.002, "DD-PBE0": -0.002, "r²SCAN": -0.002, "PBEsol": -0.001}, "spin_in_its_sphere_in_HSE06": {"s": -0.001, "p": -0.002, "d": 0.001}, "isotropic_a_MHz": {"HSE06": -16.9, "DD-PBE0": -16.2, "r²SCAN": -23.2, "PBEsol": -22.0}, "axial_b_MHz": {"HSE06": 0.53, "DD-PBE0": 0.53, "r²SCAN": 0.67, "PBEsol": 0.68}, "principal_values_in_HSE06_MHz": [-17.5, -17.3, -15.8], "axis_of_b_in_HSE06": "-0.13 0.28 0.95", "quadrupole_coupling_eQVzz/h_MHz": {"HSE06": 15.9, "DD-PBE0": 15.9, "r²SCAN": 15.6, "PBEsol": 15.6}, "η_in_HSE06": 0.91}, {"nucleus": "⁶⁹Ga", "count": 1, "place_Å": "-2.06 -0.02 -3.89", "from_the_nearest_atom_with_the_most_spin_Å": 3.3, "neighbours": "4 O at 1.82 to 1.86 Å", "spin_on_each_atom": {"HSE06": -0.002, "DD-PBE0": -0.002, "r²SCAN": -0.002, "PBEsol": -0.001}, "spin_in_its_sphere_in_HSE06": {"s": -0.001, "p": -0.002, "d": 0.001}, "isotropic_a_MHz": {"HSE06": -16.1, "DD-PBE0": -15.5, "r²SCAN": -22.1, "PBEsol": -22.8}, "axial_b_MHz": {"HSE06": 0.48, "DD-PBE0": 0.47, "r²SCAN": 0.62, "PBEsol": 0.68}, "principal_values_in_HSE06_MHz": [-16.7, -16.4, -15.1], "axis_of_b_in_HSE06": "-0.16 -0.27 0.95", "quadrupole_coupling_eQVzz/h_MHz": {"HSE06": 17.1, "DD-PBE0": 17.1, "r²SCAN": 16.9, "PBEsol": 16.8}, "η_in_HSE06": 0.68}], "agreement_between_methods": {"about": "Each is against HSE06. The overlap is 1 − Σ|s − s′|/Σ(|s| + |s′|) over all atoms, and is 1 where their spins are the same. The counts and the mean are over the shells above that have a principal value of 5 MHz or more in HSE06, and the mean is of the changes' sizes, in the principal value whose axis lies nearest to that of HSE06's largest. DD-PBE0 has nearly HSE06's share of exact exchange in this host, so their agreement is little test.", "DD-PBE0": {"overlap_of_the_atoms'_spins": 0.99, "shells_with_the_same_sign_of_a": "7 of 7", "same_strongest_shell": true, "mean_change_in_the_largest_principal_value_percent": 2}, "r²SCAN": {"overlap_of_the_atoms'_spins": 0.92, "shells_with_the_same_sign_of_a": "6 of 6", "same_strongest_shell": true, "mean_change_in_the_largest_principal_value_percent": 18}, "PBEsol": {"overlap_of_the_atoms'_spins": 0.77, "shells_with_the_same_sign_of_a": "7 of 7", "same_strongest_shell": true, "mean_change_in_the_largest_principal_value_percent": 23}}, "host_crystal": {"space_group": "C2/m", "primitive_cell_Å": ["0.0000 3.0398 0.0000", "-1.3888 0.0000 5.6410", "6.1283 -1.5199 0.0022"], "supercell_matrix": [[-2, -2, -1], [-4, 1, 0], [1, -1, -2]], "nearest_image_Å": 12.6}, "run_times": ["a rough start in PBEsol or PBEsol+U, an HSE06 relaxation, and the couplings in HSE06 and then in the three other methods, in VASP (171 atoms): 5,658 s on 32 vCPUs (Intel Xeon)."]}